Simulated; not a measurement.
{"formula": "BiHgN", "space_group": "P-1", "property": "vacancy", "of": {"defect": "N vacancy", "charge": 0}, "method": {"name": "r²SCAN+rVV10 supercell, relaxed in a fixed cell", "program": "dft", "known_error": "In 25 pure metals the vacancy's energy was 0.3 eV from the measured one on average and up to 1.1 eV off; no alloy or metallic compound was checked, and of magnetic compounds only two oxides, whose O vacancies were 0.3 and 0.9 eV too high."}, "notes": ["An element's sites are numbered in the order in which the structure lists them.", "The values leave out spin–orbit coupling."], "caution": "The crystal's structure or ground state is in some doubt; see the notes after the results.", "values": {"formation_energy_with_its_atom_put_in_its_element_eV": null, "element_as": null, "change_of_net_moment_muB": null}, "structure": {"cell": {"a": 3.345, "b": 9.539, "c": 11.54, "alpha": 80.81, "beta": 92.31, "gamma": 84.49}, "sites": [["Bi", "2i", -0.2078, 0.3354, 0.2781], ["Bi", "2i", 0.3312, 0.3454, 0.7722], ["Hg", "2i", 0.1153, 0.3407, 0.5223], ["Hg", "2i", 0.247, 0.3544, 0.035], ["N", "2i", 0.0224, 0.9971, 0.0477], ["N", "2i", 0.4781, 0.0031, 0.4523]], "relaxed_in": "r²SCAN+rVV10", "starting_structure": "a calculated one from the Alexandria database"}, "ground_state": {"method": "r²SCAN+rVV10", "program": "dft", "energy_above_hull_meV_per_atom": 128, "magnetic_order": "none"}, "notes_on_the_results": {"notes": ["Its energy isn't settled. Of the 32 atoms over 5.1 Å away, it moves 13 by more than the 0.5 Å that is allowed. The largest such move is N's 1.64 Å, so the supercell may be too small for it, or the crystal unstable. The crystal itself has a lower form, into which the defect lets it relax. With the atom put back, the supercell of 48 atoms relaxes to 8 meV per atom under the crystal, or 0.39 eV in all. There N has moved furthest, by 2.73 Å, and to within 0.1 Å the space group is P1. In a metal, so small a gain may come from the sampling of k-points. In a supercell of 48 atoms that repeats every 11.1 Å, the calculation gave 2.32 eV for the vacancy on N2, against N₂ molecules. The vacancy is set against the supercell relaxed without it, which lies 0.39 eV under the undistorted crystal. A lone vacancy's energy in this crystal may be very different, so nothing here counts as a value. A learned potential (PET-OMat) finds the crystal itself ready to distort, as DFT does, so DFT started from the undistorted crystal. Other minima weren't looked for, and one may be lower.", "The remaining notes are on the crystal's structure and ground state.", "The crystal's relaxation moved far from the starting structure.", "Spin–orbit coupling takes the ground state's density of states at the Fermi level from 0.17 to 0.26 per eV per atom."]}, "run_times": {"this_property": ["The learned potential PET-OMat, relaxations of a supercell with a vacancy (47 atoms, 2 defect positions): 1.7 min on 16 vCPUs (AMD EPYC).", "r²SCAN+rVV10 relaxation in a fixed cell, 3 runs (12 k-points): from 4.0 min (48 atoms, 26 steps) to 6.2 min (47 atoms, 39 steps) on 16 vCPUs (AMD EPYC), summing to 16 min.", "r²SCAN+rVV10 single point, 5 runs: from 7 s (12 atoms, 48 k-points) to 4.5 min (47 atoms, 120 k-points) on 16 vCPUs (AMD EPYC), summing to 12 min.", "Together these used 7.9 vCPU-hours.", "Its runs, timed or not, include those on the perfect crystal, but not any shared ones behind its element's energy."]}}